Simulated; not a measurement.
{"formula": "Na2RuF6", "space_group": "P4_2/mnm", "property": "a calculation that gave no result", "of": {"calculation": "magnetocrystalline anisotropy", "settings": {"functional": "r2SCAN", "self-consistent": false}}, "method": {"name": "magnetocrystalline anisotropy, for the crystal as relaxed in r²SCAN", "program": "dft"}, "notes": ["The remaining notes are on the crystal's structure and ground state.", "r²SCAN can choose the wrong magnetic order, or give one to a crystal that really has none."], "caution": "The crystal's structure or ground state is in some doubt; see the notes after the results.", "structure": {"cell": {"a": 4.972, "c": 10.046}, "sites": [["Na", "4e", 0, 0, 0.3332], ["Ru", "2a", 0, 0, 0], ["F", "4f", 0.2691, 0.2691, 0], ["F", "8j", 0.3151, 0.3151, 0.3557]], "relaxed_in": "r²SCAN", "starting_structure": "a calculated one from the Alexandria database"}, "ground_state": {"method": "r²SCAN", "program": "dft", "energy_above_hull_meV_per_atom": 0, "magnetic_order": "antiferromagnetic", "kind_of_order_is_decided_in_this_method": false}, "notes_on_the_results": {"notes": ["The anisotropy is not settled, since the spins' response to spin–orbit coupling could not be solved in second variation. Self-consistent runs, which don't need that response, weren't made.", "The remaining notes are on the crystal's structure and ground state.", "The magnetic order is undecided, since the lowest states are too close to rank with confidence.", "Without a U, the gap in r²SCAN of a compound with moments on an open d shell can be several times too narrow.", "The ground state leaves out spin–orbit coupling, which is strong on Ru, and can change or remove the moments, and with them the order and any gap."]}, "run_times": {"this_calculation": ["r²SCAN single point with force-theorem magnetic anisotropy, stopped by an error (36 atoms, 32 k-points, spin-polarised): 86 s on 16 vCPUs (Intel Xeon).", "r²SCAN single point (36 atoms, 32 k-points, spin-polarised): 33 s on 16 vCPUs (AMD EPYC).", "pymatgen, Ewald sums of magnetic dipoles: 1 s on 4 vCPUs (Intel Xeon).", "Together these used 32 vCPU-minutes."]}}